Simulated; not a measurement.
{"step": "Rh(EtCp)(cod)* + O* → Rh(EtCp)* + cyclo[CH(O)CH2CH2CHCHCH2CH2CH]*", "abbreviations": {"EtCp": "ethylcyclopentadienyl, C7H9", "cod": "1,5-cyclooctadiene, C8H12"}, "face": "Rh(211)", "about": "Part of a network of reactions for the thermal atomic layer deposition of Rh on itself. The slab was cut from the crystal at rev-vdW-DF2's lattice (a = 3.811 Å), and is 8.4 Å thick, with its lowest 50% of atoms held. It has (111) terraces three atoms wide, between (100) steps. In rev-vdW-DF2's tests of this slab with Cl, CO and an adatom, a finer k-mesh than the energies' moved an energy of adsorption by up to 0.02 eV (1.3%), a wider cell (where the site was the same) by 0.006 eV (0.4%), and more held layers by 0.03 eV (1.7%), where the percentages are of those energies' mean size. The clean slab has no moment in rev-vdW-DF2, but r²SCAN+rVV10 has a magnetic state that is 2 meV an atom lower, which isn't used.", "method": "Plane-wave PAW DFT in our DFT code. rev-vdW-DF2 made the structures and vibrations, from starts that learned potentials proposed, and r²SCAN+rVV10, optB88-vdW and RPBE are single points on those structures. optB88-vdW is close kin to rev-vdW-DF2, so their agreement shows little, and RPBE has no dispersion, so it binds large fragments too weakly. A star marks what is adsorbed. Each fragment is alone in its cell on a clean face, where a film that grows is crowded and rough. Energies are electronic, with no zero-point energy unless they say so. The slab is Rh120, with its lowest 60 atoms held, in a cell of 1.78 nm² by 27.5 Å, with a dipole correction. Its k-mesh is 2×2 shifted for structures and 2×2 shifted for energies, which are extrapolated from a Gaussian smearing of 0.2 eV. Each energy had a search for lower electronic states. rev-vdW-DF2's also tested for a magnet, and the other methods have spin only where it found one. Wavenumbers are with the slab held still, so by the reduced mass the stretch of a bond to one of its atoms is too low, by up to about half where that atom is much the lighter. Reactants and products are each at their lowest found, and apart, from runs that aren't among those timed here. For a metal complex that any cycle doses, a whole silane, H2, O2, O3 and N2O, that is only among the forms in which it lands from the gas. Atoms count as bonded within 1.22 times the sum of their covalent radii plus 0.1 Å, and hollows of different stacking aren't told apart.", "search": "The learned potential PET-MAD began 64 scans, and refined the lowest. Another learned potential climbed from 32 copies of the lowest tops. A second search began from a low pose of Rh(EtCp)(cod)* that DFT had relaxed. DFT tried 3 of the lowest paths, and a lower one may exist. Moves between sites and conformers are taken to be faster than the step. One calculator jumped between all these structures, which is the likely cause of any warning on its trajectory's energy.", "known_errors": ["Against 15 barriers of small molecules on Ru, Rh, Ir and NiAl, derived from measurements (three are those of functionals that match molecular beams, one of them RPBE), the mean absolute error was 0.41 eV (46% of the mean size) in rev-vdW-DF2, 0.50 (55%) in r²SCAN+rVV10, 0.35 (39%) in optB88-vdW and 0.16 (18%) in RPBE. On average rev-vdW-DF2 put the 7 from the gas 0.56 eV (77%) too low, the 5 splittings on the surface 0.29 eV (31%) too low and the 3 recombinations 0.28 eV (22%) too high. In rev-vdW-DF2, 29 differences between them of over 0.2 eV (0.87 on average) were 58% off, and 86% had the right sign. So rev-vdW-DF2 missed our pass mark (0.2 eV and 25%, with differences under 50% off and 85% right in sign). RPBE met it. Trends between faces are barely tested. No measured case had a halogen, a precursor or a large ligand, or was on Mo or a silicide.", "In all 26 whole reactions that were checked against tabulated enthalpies (of metal halides, carbonyls and RuO₄), all four methods put the way from the gaseous precursor to the film too far uphill, by a mean 1.6 to 1.9 eV a molecule (47% to 57% of the mean size). Their spread doesn't show this error, and how it's shared among the steps is unknown.", "A random 162 steps were searched again on PET-MAD alone, about three times as hard and from another seed. In rev-vdW-DF2 its top was over 0.1 eV lower (about 14% of a typical barrier) in 24, and that much higher in 11. Only 10 of the lower ones were converged saddles that lead to the products, and those were at most 0.5 eV lower.", "As a test of the program alone, VASP made r²SCAN+rVV10 single points on the same structures for 1099 steps of smaller fragments without spin. Its barriers differed from our DFT code's by a mean 0.004 eV (0.6% of their mean size), and by at most 0.03."], "outcome": "On the lowest proposed path DFT couldn't converge this step's saddle, so the barrier is only an estimate, which may be too high or too low. The top is no stationary point: DFT relaxed it with its reacting coordinates held where PET-MAD's path was highest, and with springs on any other bond within the adsorbate that was about to part. ", "reaction_energy_eV": {"rev-vdW-DF2": -0.86, "r²SCAN+rVV10": -0.95, "optB88-vdW": -0.84, "RPBE": -1.32, "range": "0.48 eV, 48% of their mean size (0.11 eV without RPBE)", "signs": "agree"}, "in_rev-vdW-DF2": {"apart": {"Rh(EtCp)(cod)*": "Rh to 5 Rh; C to 1 Rh (×5)", "O*": "O to 2 Rh", "Rh(EtCp)*": "Rh to 5 Rh; C to 1 Rh (×4)", "cyclo[CH(O)CH2CH2CHCHCH2CH2CH]*": "O to 1 Rh; C to 1 Rh (×2); H to 1 Rh (×2); C to 2 Rh"}, "at_the_top": {"bonds_to_the_slab_Å": {"Rh1–Rh(s)": [2.54, 2.57, 2.61, 2.64, 2.77], "C9–Rh(s)": [2.05], "C10–Rh(s)": [2.21], "C12–Rh(s)": [2.13], "C16–Rh(s)": [2.2], "C18–Rh(s)": [2.16], "C20–Rh(s)": [2.11], "C28–Rh(s)": [2.21], "C30–Rh(s)": [2.12], "O38–Rh(s)": [1.96, 2.01, 2.04]}, "own_bonds_Å": {"C2–C6": 1.54, "C6–C9": 1.52, "C9–C10": 1.49, "C10–C12": 1.48, "Rh1–C14": 2.06, "C12–C14": 1.49, "C9–C16": 1.49, "C14–C16": 1.48, "C18–C20": 1.48, "C20–C22": 1.51, "C22–C25": 1.53, "C25–C28": 1.53, "C28–C30": 1.49, "C30–C32": 1.55, "C18–C35": 1.53, "C32–C35": 1.55}, "bader_charge_e": -1.11, "bader_charges_e": {"Rh1": 0.07, "C2": 0.03, "C6": 0.05, "C9": -0.07, "C10": -0.1, "C12": -0.09, "C14": -0.1, "C16": -0.1, "C18": -0.1, "C20": -0.1, "C22": 0.04, "C25": 0.05, "C28": -0.1, "C30": -0.01, "C32": 0.01, "C35": 0.04, "O38": -0.75}, "work_function_eV": {"clean": 5.14, "with_it": 4.22}, "d_band_centre_of_the_bonded_atoms_when_clean_eV": -1.78, "largest_move_of_a_slab_atom_Å": 0.29, "wavenumbers_cm-1": "65 74 85 99 101 106 116 121 144 152 162 183 191 202 215 238 242 295 298 302 313 336 340 354 409 411 414 433 457 487 520 540 560 625 653 672 700 714 736 737 770 782 788 796 803 821 846 882 891 900 921 924 935 942 950 974 986 1001 1006 1009 1017 1075 1078 1109 1129 1160 1168 1178 1186 1197 1200 1215 1232 1239 1245 1258 1279 1282 1289 1292 1300 1317 1328 1336 1351 1366 1376 1397 1400 1406 1437 1442 1446 2614 2737 2803 2834 2841 2843 2871 2874 2889 2899 2900 2923 2936 2936 2946 2947 2964 2972 3004 3008 3013"}}, "notes": ["Whatever has over nine atoms other than H is in a wider cell than the rest. Each energy is taken against its own cell's clean slab."], "doubts": ["Some of these results are doubtful; see the notes after them."], "notes_on_the_results": {"doubts": ["Rh(EtCp)(cod)* has a ring that lies on the slab, and holds its Rh by only one carbon, so it's well on the way to splitting.", "Rh(EtCp)* has a ring that lies on the slab, and holds its Rh by only one carbon, so it's well on the way to splitting."]}, "run_times": ["a search for a fragment's poses with the learned potential PET-MAD (157 atoms): 3,440 s on 16 vCPUs (AMD EPYC).", "a search for a step's saddles with the learned potential PET-MAD, 2 runs (158 atoms): 7,053 to 11,258 s each on 16 vCPUs (AMD EPYC, Intel Xeon).", "rev-vdW-DF2 search for a saddle and its ends in our DFT code, with the learned potential PET-MAD choosing the steps, 2 runs (158 atoms): 38,765 to 39,654 s each on 16 vCPUs (Intel Xeon).", "rev-vdW-DF2 relaxation of a slab in our DFT code (120 atoms): 124 s on 16 vCPUs (AMD EPYC).", "rev-vdW-DF2 single point on a slab in our DFT code, with a search for lower electronic states, 3 runs (120 to 158 atoms): 92 to 717 s each on 16 vCPUs (AMD EPYC).", "r²SCAN+rVV10 single point on a slab in our DFT code, with a search for lower electronic states, 2 runs (120 to 158 atoms): 231 to 459 s each on 16 vCPUs (AMD EPYC, Intel Xeon).", "optB88-vdW single point on a slab in our DFT code, with a search for lower electronic states, 2 runs (120 to 158 atoms): 150 to 164 s each on 16 vCPUs (AMD EPYC, Intel Xeon).", "RPBE single point on a slab in our DFT code, with a search for lower electronic states, 2 runs (120 to 158 atoms): 76 to 207 s each on 16 vCPUs (AMD EPYC, Intel Xeon).", "searches for saddles and their ends with a learned potential, and not DFT (158 atoms): 42 s on one shared H100.", "rev-vdW-DF2 relaxation of a held top in our DFT code, with the learned potential PET-MAD choosing the steps (158 atoms): 285 s on 16 vCPUs (AMD EPYC).", "rev-vdW-DF2 force constants of an adsorbate by finite differences in our DFT code, 7 runs (158 atoms): 1,676 to 3,262 s each on 16 vCPUs (AMD EPYC, Intel Xeon)."]}